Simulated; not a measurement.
{"material": "amorphous Al₅₆B₄₄ oxynitride with 31% N", "family": "silicate glasses and oxynitrides", "design": {"base": "Al", "second": "B", "second_percent": 44, "third": null, "third_percent": 0, "fourth": null, "fourth_percent": 0, "nitrogen": 31}, "nominal_atomic_percent": {"Al": 24.36, "B": 19.14, "N": 17.51, "O": 38.98}, "method": "One cell of this glass, which learned potentials quenched from the melt and DFT then relaxed. One cell's values scatter about the glass's. Springs kept the hot anions from pairing. So fast a quench leaves more disorder than a real glass has, and the composition may really crystallise or unmix. VASP then calculated the cells in r²SCAN+rVV10 at one k-point, without spin. A cell counts as relaxed if no force is over 0.15 eV/Å. A learned potential proposes how the ions follow a strain or a field, and directions in which it slides are pinned. That can leave one cell's modulus a fifth too high. The moduli are Voigt's averages, an upper bound. Neighbours are counted within 1.32 times the cation's usual distance to its three nearest anions, and their means are over the cations. The mean bond length averages each kind of bond's median. The formation energy is from the elements' crystals and molecules, whose runs had their own cutoff and k-meshes, with no correction. The electrons' responses are plain r²SCAN's. The spectrum is of independent electrons on a finer mesh, with the empty bands raised by HSE06's shift. Tauc's line is fitted where α is 30,000 to 200,000 per cm, and no gap is given where it ends well below the cells' lowest transitions. The index is at 633 nm, from ε∞ in a finite field, with that spectrum's dispersion.", "check_against_measurements": {"summary": "Against measurements on dense films and bulk glasses of oxides and oxynitrides, this method's mean error, and its root-mean-square error in a change, were: density 1% low and 5% (45 cases); Young's modulus 18% low and 21% (29 cases); index 1% high and 3% (34 cases); dielectric constant κ 3% low and 37% (76 cases); Tauc gap 13% low and 23% (31 cases, and 1 with no value). Over amorphous materials of all sorts, they were 1% high and 2% for 50 bond lengths, and 1% high and 13% for 53 coordination numbers. No formation energy or thermal conductivity was compared.", "properties": {"density": {"bar": "met", "least_change_taken_as_resolved": "12%"}, "Young's modulus": {"bar": "missed, with an error in a change of 21% (23% among films), against a bar of 11% and 64% for predicting no change", "least_change_taken_as_resolved": "26%"}, "refractive index": {"bar": "missed, with an error in a change of 4.1% among films, against a bar of 3.5% and 19% for predicting no change", "least_change_taken_as_resolved": "7%"}, "dielectric constant κ": {"bar": "missed, with an error in a change of 37% (45% among films), against a bar of 15% and 90% for predicting no change", "least_change_taken_as_resolved": "57%"}, "Tauc gap": {"bar": "missed, with an error in a change of 23%, against a bar of 9% and 39% for predicting no change", "least_change_taken_as_resolved": "26%"}, "mean bond length": {"bar": "missed, with an error in a change of 2.7% among films, against a bar of 2% and 22% for predicting no change", "least_change_taken_as_resolved": "4%"}, "mean coordination number": {"bar": "missed, with an error in a change of 13% (15% among films), against a bar of 10% and 69% for predicting no change", "least_change_taken_as_resolved": "17%"}}}, "caution": "Some of these results are doubtful; see the notes after them.", "atoms_in_the_cell": {"Al": 24, "B": 19, "N": 17, "O": 39}, "density_g_per_cm3": 2.766, "youngs_modulus_gpa": 155.388, "mean_coordination": 3.953, "mean_bond_length_angstrom": 1.698, "formation_energy_ev_per_atom": -2.335, "static_dielectric_constant": 7.039, "refractive_index": 1.74, "tauc_gap_ev": 4.848, "bulk_modulus_gpa": 113.604, "shear_modulus_gpa": 61.079, "electronic_dielectric_constant": 2.969, "hse06_gap_between_levels_at_gamma_ev": 4.819, "failures": [], "structure_from_the_learned_potential": {"cubic_cell_side_angstrom": 10.102, "positions_angstrom": {"Al": [[7.124, 0.924, 2.507], [4.066, 9.156, 6.478], [8.216, 3.886, 3.205], [2.175, 9.857, 3.652], [4.655, 0.819, 3.676], [5.762, 2.951, 9.457], [4.298, 6.21, 3.004], [5.275, 3.665, 2.241], [6.987, 0.155, 7.165], [3.364, 3.065, 5.96], [10.021, 2.027, 2.399], [5.785, 9.83, 9.867], [2.625, 3.206, 3.528], [6.898, 8.378, 4.283], [9.678, 9.145, 3.485], [2.329, 5.532, 5.324], [6.739, 6.658, 2.041], [9.822, 5.288, 1.399], [6.573, 7.521, 7.422], [6.688, 5.464, 4.784], [1.747, 6.999, 2.526], [2.77, 9.706, 9.418], [4.647, 5.594, 7.231], [4.647, 5.225, 9.983]], "B": [[6.747, 4.709, 7.672], [8.05, 4.014, 9.49], [9.016, 6.3, 3.547], [0.652, 6.448, 7.264], [9.189, 6.199, 9.01], [4.453, 1.149, 7.696], [0.596, 2.953, 5.741], [3.781, 7.877, 0.499], [8.783, 9.045, 6.311], [8.691, 8.507, 8.866], [9.396, 0.6, 7.949], [0.263, 0.682, 5.068], [0.648, 1.179, 10.004], [9.245, 4.938, 5.803], [7.913, 9.192, 1.071], [3.712, 7.102, 8.653], [8.568, 2.885, 7.193], [1.423, 6.936, 9.68], [2.48, 1.287, 1.574]], "N": [[7.797, 3.792, 8.009], [5.927, 6.863, 3.777], [1.697, 3.733, 5.124], [9.135, 9.256, 7.728], [9.465, 3.522, 6.211], [0.66, 0.843, 3.68], [1.98, 0.81, 0.352], [8.595, 5.208, 4.554], [7.375, 8.647, 6.076], [5.625, 4.608, 8.551], [8.373, 1.443, 7.397], [4.497, 7.526, 7.337], [9.605, 9.595, 5.285], [2.571, 7.849, 9.49], [8.984, 5.062, 9.823], [6.516, 5.697, 6.607], [0.445, 6.687, 8.668]], "O": [[7.283, 3.3, 0.265], [5.457, 5.537, 1.542], [1.998, 2.476, 2.083], [9.84, 3.801, 2.344], [3.802, 4.409, 3.008], [3.506, 9.582, 4.819], [8.502, 9.706, 2.312], [4.555, 3.507, 0.545], [7.026, 0.325, 0.795], [0.768, 1.596, 5.989], [5.571, 1.907, 2.522], [8.295, 2.105, 3.113], [4.712, 7.069, 9.829], [3.906, 2.384, 7.403], [8.168, 7.14, 8.604], [6.183, 9.924, 3.705], [8.894, 8.933, 0.03], [6.459, 4.113, 3.596], [3.753, 2.161, 4.499], [9.813, 1.632, 0.72], [2.76, 6.48, 3.929], [5.305, 0.487, 6.617], [5.33, 1.277, 8.934], [3.872, 4.778, 5.902], [1.176, 6.368, 0.842], [0.415, 0.934, 8.659], [8.219, 5.72, 2.261], [1.202, 8.579, 2.96], [8.568, 7.651, 3.747], [3.415, 0.053, 7.848], [6.965, 8.119, 1.199], [9.631, 5.974, 6.59], [4.229, 9.275, 0.347], [3.276, 0.5, 2.459], [3.362, 5.686, 8.609], [1.771, 6.609, 6.554], [6.536, 9.075, 8.483], [3.46, 7.364, 1.795], [0.243, 6.183, 3.053]]}}, "structure_relaxed_by_dft": {"cubic_cell_side_angstrom": 10.097, "positions_angstrom": {"Al": [[7.124, 0.938, 2.501], [4.069, 9.152, 6.471], [8.217, 3.889, 3.206], [2.182, 9.857, 3.651], [4.656, 0.821, 3.669], [5.746, 2.948, 9.466], [4.294, 6.202, 2.995], [5.272, 3.665, 2.231], [6.991, 0.145, 7.175], [3.36, 3.064, 5.959], [10.024, 2.029, 2.397], [5.791, 9.817, 9.871], [2.62, 3.208, 3.528], [6.895, 8.378, 4.278], [9.675, 9.149, 3.481], [2.332, 5.541, 5.329], [6.738, 6.658, 2.026], [9.822, 5.288, 1.41], [6.577, 7.507, 7.428], [6.675, 5.46, 4.774], [1.744, 7.004, 2.53], [2.768, 9.702, 9.41], [4.656, 5.579, 7.238], [4.632, 5.221, 9.976]], "B": [[6.755, 4.695, 7.674], [8.05, 3.994, 9.518], [9.011, 6.302, 3.556], [0.636, 6.472, 7.254], [9.188, 6.174, 9.01], [4.458, 1.149, 7.697], [0.587, 2.954, 5.732], [3.78, 7.871, 0.493], [8.782, 9.03, 6.306], [8.701, 8.489, 8.861], [9.401, 0.598, 7.936], [0.262, 0.683, 5.076], [0.646, 1.189, 9.994], [9.225, 4.944, 5.804], [7.918, 9.202, 1.069], [3.714, 7.1, 8.632], [8.57, 2.88, 7.183], [1.413, 6.944, 9.673], [2.486, 1.292, 1.566]], "N": [[7.813, 3.783, 8.023], [5.92, 6.864, 3.769], [1.693, 3.737, 5.132], [9.135, 9.244, 7.724], [9.45, 3.524, 6.189], [0.666, 0.855, 3.685], [1.976, 0.809, 0.351], [8.577, 5.216, 4.554], [7.368, 8.629, 6.074], [5.639, 4.609, 8.563], [8.376, 1.435, 7.374], [4.501, 7.514, 7.332], [9.597, 9.587, 5.28], [2.571, 7.843, 9.482], [8.987, 5.044, 9.83], [6.511, 5.682, 6.6], [0.439, 6.684, 8.665]], "O": [[7.258, 3.294, 0.294], [5.453, 5.536, 1.537], [2.002, 2.482, 2.076], [9.847, 3.802, 2.354], [3.798, 4.406, 3.004], [3.51, 9.572, 4.813], [8.506, 9.717, 2.311], [4.535, 3.507, 0.545], [7.035, 0.34, 0.788], [0.765, 1.596, 6.0], [5.568, 1.909, 2.516], [8.294, 2.111, 3.118], [4.719, 7.063, 9.82], [3.924, 2.39, 7.399], [8.155, 7.122, 8.608], [6.189, 9.932, 3.705], [8.902, 8.913, 0.036], [6.452, 4.111, 3.586], [3.753, 2.161, 4.499], [9.802, 1.639, 0.718], [2.761, 6.476, 3.926], [5.314, 0.48, 6.618], [5.334, 1.271, 8.937], [3.864, 4.778, 5.91], [1.158, 6.387, 0.847], [0.418, 0.955, 8.647], [8.212, 5.712, 2.254], [1.2, 8.585, 2.957], [8.559, 7.659, 3.734], [3.408, 0.052, 7.838], [6.952, 8.132, 1.2], [9.609, 5.98, 6.596], [4.23, 9.274, 0.341], [3.28, 0.5, 2.456], [3.359, 5.675, 8.603], [1.755, 6.633, 6.537], [6.537, 9.062, 8.49], [3.453, 7.355, 1.792], [0.247, 6.179, 3.064]]}}, "notes_on_the_results": {"known_limit": "Over the 6 cells of amorphous Al₅₆B₄₄ oxynitride with 31% N, 6 of the 115 B atoms have only two neighbours. The learned potential's fast quench often leaves such atoms, so boron's coordination here, and the properties that depend on it, needn't be a real glass's."}, "run_times": ["melt and quench on the learned potential PET-MAD-S 1.6 (with VASP's single points, to correct its pressure), 6 runs (99 to 101 atoms): 5,731 to 6,904 s each on 4 vCPUs (AMD EPYC).", "r²SCAN+rVV10 relaxation in VASP, 6 runs (99 to 101 atoms): 229 to 369 s each on 16 vCPUs (AMD EPYC, Intel Xeon).", "r²SCAN response to a field in VASP, 4 runs (99 to 101 atoms): 457 to 1,002 s each on 16 vCPUs (AMD EPYC, Intel Xeon).", "r²SCAN+rVV10 force constants in VASP, 4 runs (99 to 101 atoms): 305 to 664 s each on 16 vCPUs (AMD EPYC).", "r²SCAN+rVV10 elastic constants in VASP, 5 runs (99 to 101 atoms): 532 to 1,646 s each on 16 vCPUs (AMD EPYC, Intel Xeon).", "HSE06 levels in VASP, 4 runs (99 to 101 atoms): 81 to 107 s each on 16 vCPUs (AMD EPYC, Intel Xeon).", "r²SCAN optical spectrum in VASP, 4 runs (99 to 101 atoms): 348 to 437 s each on 16 vCPUs (AMD EPYC, Intel Xeon).", "r²SCAN+rVV10 elastic constants in VASP, with no result: 955 s on 16 vCPUs (AMD EPYC)."]}